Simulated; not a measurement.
{"formula": "Ir5Pt", "space_group": "P4/mmm", "property": "orbital make-up of the electronic states", "method": {"name": "r²SCAN, with Löwdin's projections of the states", "program": "our DFT code", "known_error": "In our tests on 61 crystals, our DFT code and VASP agreed within 0.05 eV on a centre and 1 point on a share nine times in ten, but another choice of orbitals often changes a share by 10 to 60% of itself, and typically moves a centre by 0.1 eV, or by 0.3 for an early metal's d and 0.7 for a metal's p."}, "notes": ["Our DFT code projects the states on free atoms' orbitals, made orthogonal by Löwdin's method, and our own script averages over energy, so counts and shares are approximate.", "A shell's centre is the mean energy of the middle 80% of its filled states, over all its element's atoms, and its marks are the means around their 10% and 90% points. Its count includes its share of the bonds, so a formally empty shell has one too.", "Energies are from the Fermi level, and states are counted down to −12 eV. A shell may have gaps between its marks, so its centre is a mean and needn't be a level. Weight in a distant band can pull a mark far out, and the centre too.", "Densities of states are of both spins, and are converged to about 5%, except beside narrow peaks and in dips. Those at the Fermi level are averaged over about 0.1 eV, so beside a steep edge they take in its tail.", "The rest of the states lies in shells that aren't named, such as most elements' outer s, or in no orbital, as between the atoms. Most metals' empty p shells aren't projected on, so their neighbours' counts and shares take in part of that weight.", "These states are calculated without spin–orbit coupling, which would split Ir 5d and Pt 5d."], "values": {"filled_shells": {"Ir 5d": {"electrons_per_atom": 7.8, "centre_eV": -3.95, "lower_mark_eV": -7.0, "upper_mark_eV": -0.9}, "Pt 5d": {"electrons_per_atom": 8.9, "centre_eV": -4.1, "lower_mark_eV": -6.8, "upper_mark_eV": -1.2}}, "states_at_the_fermi_level_per_eV_per_atom": 1.02, "mean_states_per_eV_per_atom_in_ranges_from_the_fermi_level": {"−1.5 to 0 eV": 0.9, "−0.3 to 0 eV": 0.92, "0 to 0.3 eV": 1.09, "0 to 1.5 eV": 1.01}, "shares_at_the_fermi_level_percent": {"Ir 5d": 80, "Pt 5d": 15, "the rest": 5}, "states_at_the_fermi_level_per_eV_per_atom_of_its_element": {"Ir 5d": 0.98, "Pt 5d": 0.95}}, "structure": {"cell": {"a": 2.727, "c": 11.614}, "sites": [["Ir", "1a", 0, 0, 0], ["Ir", "2g", 0, 0, 0.3269], ["Ir", "2h", 0.5, 0.5, 0.1662], ["Pt", "1d", 0.5, 0.5, 0.5]], "relaxed_in": "r²SCAN", "starting_structure": "a calculated one from the Alexandria database"}, "ground_state": {"method": "r²SCAN", "program": "our DFT code", "energy_above_hull_meV_per_atom": 30, "magnetic_order": "none"}, "notes_on_the_results": {"notes": ["Within 1.5 eV of the Fermi level the density of states, per eV and atom and averaged over about 0.1 eV, is highest (1.27) at +0.75 eV. Within 1.5 eV of the Fermi level it is lowest (0.36) at the upper end of that range."]}, "run_times": {"this_property": ["Our DFT code, r²SCAN single point with density of states (6 atoms, 507 k-points, 3,456-point k-mesh for the density of states): 37 s on 4 vCPUs (AMD EPYC)."]}}